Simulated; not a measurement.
{"material": "amorphous TeO₂", "nominal_atomic_percent": {"O": 66.67, "Te": 33.33}, "how_its_cells_were_made": "The learned potential PET-MAD-S 1.6 cooled 6 melts of about 99 atoms (starting temperature 2700 to 2900 K) at 60 to 64 K/ps, with its pressure corrected to DFT's, to 45% of their starting temperature, and then to 300 K in a few ps. VASP, in r²SCAN+rVV10 without spin, then relaxed each glass's atoms and volume at 0 K. Springs kept the hot anions from pairing. So fast a quench leaves more disorder than a real glass has, and the composition may really crystallise or unmix.", "cell": "Number 3 of 6. One cell's values scatter about the glass's.", "atoms_in_the_cell": {"O": 66, "Te": 33}, "structure": {"method": "A learned potential's quench, last relaxed in r²SCAN+rVV10 by our DFT code.", "cubic_cell_side_angstrom": 11.565, "positions_angstrom": {"O": [[11.2, 4.63, 9.1], [0.46, 7.14, 3.16], [5.54, 6.16, 10.94], [4.79, 4.48, 2.89], [1.25, 2.03, 1.13], [4.4, 0.27, 5.82], [7.67, 10.74, 0.28], [4.01, 3.63, 7.8], [7.08, 10.09, 9.05], [9.63, 1.89, 7.91], [1.9, 5.53, 4.75], [10.39, 7.1, 9.94], [9.06, 5.49, 0.04], [11.07, 2.3, 5.5], [0.5, 5.98, 0.17], [2.44, 10.19, 7.24], [5.6, 11.09, 2.16], [2.96, 10.48, 10.47], [1.13, 4.48, 2.37], [10.0, 5.69, 2.42], [9.1, 10.61, 4.66], [7.15, 2.86, 3.3], [2.5, 0.59, 3.1], [9.64, 7.96, 4.14], [5.16, 8.25, 3.0], [6.73, 0.78, 4.63], [7.53, 6.01, 6.67], [10.4, 10.63, 10.9], [9.53, 9.43, 8.28], [7.67, 1.89, 9.9], [3.19, 8.8, 4.87], [4.07, 3.14, 10.53], [5.77, 9.84, 4.82], [4.66, 11.48, 8.41], [8.26, 3.06, 0.67], [1.88, 2.04, 9.08], [1.6, 0.5, 5.6], [5.35, 0.28, 10.99], [10.35, 1.65, 10.53], [5.16, 7.15, 5.87], [10.3, 9.9, 2.05], [8.5, 5.33, 4.41], [11.25, 0.39, 3.55], [9.6, 3.1, 3.06], [11.09, 7.22, 7.39], [4.02, 2.31, 1.61], [3.29, 3.24, 5.12], [6.93, 6.96, 1.69], [7.21, 3.98, 8.1], [8.55, 8.26, 11.36], [1.69, 4.5, 7.19], [10.77, 3.57, 0.57], [5.58, 7.83, 8.69], [3.18, 5.0, 0.73], [7.47, 8.64, 6.74], [6.71, 1.54, 7.1], [3.33, 7.72, 10.47], [9.81, 4.4, 6.77], [5.86, 8.84, 0.39], [1.07, 10.88, 0.91], [11.31, 11.34, 8.38], [5.81, 4.19, 5.41], [0.74, 8.84, 9.19], [3.15, 8.91, 1.3], [2.89, 7.35, 7.39], [8.34, 0.55, 2.34]], "Te": [[5.11, 7.27, 1.24], [2.07, 9.05, 11.35], [2.69, 0.82, 1.25], [2.02, 6.1, 2.99], [8.54, 1.53, 3.92], [11.4, 9.4, 7.7], [2.93, 0.42, 7.13], [4.66, 3.87, 0.7], [5.06, 3.04, 4.1], [6.64, 0.58, 1.04], [6.95, 7.38, 5.4], [8.37, 4.36, 2.33], [2.65, 3.67, 9.19], [10.4, 6.22, 4.21], [9.38, 3.48, 10.76], [3.25, 4.83, 6.21], [4.46, 6.56, 9.45], [3.93, 8.65, 6.64], [10.82, 11.5, 0.94], [10.25, 6.91, 0.27], [0.32, 6.41, 8.9], [11.03, 3.03, 7.3], [1.03, 4.08, 0.45], [4.33, 9.86, 3.54], [7.88, 4.17, 6.19], [7.87, 8.45, 8.67], [0.95, 1.65, 4.24], [7.64, 8.96, 1.25], [6.29, 11.36, 6.15], [4.95, 10.36, 9.91], [6.31, 2.41, 8.75], [10.63, 9.9, 3.99], [9.69, 0.32, 9.28]]}}, "density": {"method": "The volume that VASP's r²SCAN+rVV10 gave after the learned potential's quench.", "known_error": "It was 4% from the measured density (root mean square) in 45 oxide glasses and dense films.", "g_per_cm3": 5.65}, "thermal_conductivity": {"method": "Calculated by the harmonic theory of Allen and Feldman, in r²SCAN+rVV10 without spin, by our plane-wave PAW DFT code. That relaxed the cell's atoms again at its volume, to 0.003 eV/Å, and found its force constants by perturbation theory, at 500 eV and Γ. They were interpolated to 4×4×4 wavevectors, with the long-ranged forces of the Born charges. A mode's diffusivity sums its couplings to the others by the heat flux, and we gave that sum's delta function a Gaussian's standard deviation of 0.89 meV, which is four spacings of the lower half of the modes. The modes have Bose–Einstein statistics, and the structure is frozen at every temperature. Anharmonicity, the long free paths of sound waves, any electrons' heat and a film's interfaces are left out.", "known_error": "It usually reads low, and it failed its check on films. For about 55 bulk oxide glasses at room temperature, it gave a median 0.8 of the measured value, and 0.65 to 1.1 for eight in ten. About a quarter of those were measured as diffusivities, which we multiplied by our own heat capacities. For 19 oxide and nitride films the median was 0.8 too, but that range was 0.5 to 1.6, and it predicted the changes between one laboratory's films no better than assuming none. In–Zn and In–Ga–Zn oxides read 0.45 to 0.75, and no oxide of Hf or Zr could be checked. Other temperatures are nearly unchecked, and the cold values can be much lower still, as Si₃N₄'s was at 100 K.", "at_300_k_w_per_m_k": 0.532, "along_x_y_and_z_at_300_k_w_per_m_k": [0.494, 0.495, 0.605], "by_temperature_w_per_m_k": {"100 K": 0.311, "150 K": 0.397, "200 K": 0.457, "250 K": 0.5, "300 K": 0.532, "400 K": 0.572, "500 K": 0.594, "600 K": 0.608}}, "dielectric_response": {"method": "Perturbation theory in r²SCAN+rVV10 by our DFT code, on a shifted 2×2×2 mesh, with the ions' part from the harmonic modes at Γ. One soft mode can dominate that part in a cell.", "known_error": "These weren't themselves checked against measurements. In 356 oxide cells both constants were a median 2% above those of a method in VASP, whose static constant erred by about 25% against measured oxides. That one was 1.6 to 1.8 times too high for five of nine films with much La or Zr, and only 0.4 to 0.6 of the four highest measured constants, those of Nb₂O₅, SrTa₂O₆, LaLuO₃ and a bismuth borate.", "electronic_dielectric_constant": 4.76, "static_dielectric_constant": 28.1, "mean_born_charges_e": {"O": -2.26, "Te": 4.52}}, "run_times": ["r²SCAN+rVV10 relaxation, perturbation theory with a field and Allen–Feldman sums in our DFT code (99 atoms): 678 s on 16 vCPUs (AMD EPYC)."]}